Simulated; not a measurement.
{"formula": "BaCa2MgIn4", "space_group": "R-3m", "property": "optical response and colour of a metal", "method": {"name": "r²SCAN", "program": "dft", "known_error": "In our tests on 21 metals, its reflectance near 633 nm missed the measured one by 4 percentage points in the median, but by 19 to 28 in copper, TiN and AuAl₂, and in an earlier test by 38 in VN."}, "notes": ["The spectrum is that of independent particles, without local fields or spin–orbit coupling. The free electrons' damping isn't calculated, but taken as 0.1 eV. The transitions between bands are smeared by 0.1 eV, and their lifetimes, which would smooth peaks and dips, are left out.", "A reflectance is a flat surface's at normal incidence, and the colour is that of its mirror reflection in daylight. They and ε are means over polarisations. The film is free-standing and has that mean ε, and the sunlight is AM1.5G. The sphere is far smaller than the wavelength, and a value for a range is a mean over photon energy.", "The lowest plasmon is taken as the first energy at which ε₁ rises through zero with an ε₂ under 2, or under 5 if that zero is sharp. The strongest peak of energy loss can lie far higher. Over 8 eV ε₁ often grazes zero, so the plasmon can be many eV wide, and another zero could have counted. Its energy hasn't been tested against measurement."], "structure": {"cell": {"a": 5.269, "c": 31.369}, "sites": [["Ba", "3a", 0, 0, 0], ["Ca", "6c", 0, 0, 0.2258], ["Mg", "3b", 0, 0, 0.5], ["In", "6c", 0, 0, 0.1201], ["In", "6c", 0, 0, 0.4027]], "relaxed_in": "r²SCAN", "starting_structure": "a calculated one from the Alexandria database"}, "values": {"unscreened_plasma_energy_of_free_electrons_eV": 2.42, "least_unscreened_plasma_energy_over_polarisations_eV": 1.9, "polarisation_of_plasmon_and_onset": "across c", "lowest_plasmon_eV": 10.28, "interband_onset_eV": null, "reflectance_percent": {"450 nm": 57, "550 nm": 67, "633 nm": 68, "650 nm": 68}, "permittivity_at_633_nm": {"ε1": -13, "ε2": 19}, "interband_ε2": {"0.5 eV": 32, "0.75 eV": 66, "1 eV": 56, "1.25 eV": 45, "1.5 eV": 32, "2 eV": 17, "3 eV": 6.6, "5 eV": 3.5}, "plasmonic_quality_−ε1/ε2_at_633_nm": 0.67, "colour_CIELAB": {"L*": 85, "a*": -2, "b*": 7, "C*": 8}, "sunlight_absorbed_by_an_opaque_piece_percent": 35, "daylight_through_a_10_nm_film_percent": 28, "width_of_hyperbolic_range_eV": 0.0, "absorption_of_a_small_sphere_in_water_um2_per_um3": {"400 to 700 nm": 24, "700 to 1350 nm": 3.8}, "mean_interband_ε2_from_800_to_2500_nm": 49}, "ground_state": {"method": "r²SCAN", "program": "dft", "energy_above_hull_meV_per_atom": 103, "magnetic_order": "none"}, "notes_on_the_results": {"notes": ["The free electrons' plasma energy is 2.42 eV (2.6 across c and 1.9 along c). The plasmon is given for light polarised across c, where the crystal conducts best. That polarisation's ε₁ first rises through zero at 0.27 eV, but with an ε₂ of 51 that is too damped to count as a plasmon. The lowest zero that is sharp, or has little loss, is the plasmon at 10.28 eV.", "Up to 8 eV, the mean ε₂ of the transitions between bands has a local peak of 64 at 0.8 eV. For light polarised across c, the ε₂ of the transitions between bands is already over 1 at 0.3 eV, the lowest energy that is looked at, so no onset is given. A clear window, in which it stays under 1 just above the plasmon, is looked for only where the plasmon lies under 5 eV.", "The absorption of a small sphere of it in water has no strong, clear peak between 0.5 and 5 eV, but rises to 154 μm² per μm³ by 5 eV. The sphere's plasmon needs ε₁ near −3.5 and a small ε₂.", "From 0.92 eV to 1.27 eV, ε₁ is negative for one polarisation and positive for another. But to count as hyperbolic it has to be larger in size than ε₂ in both, and no such range is 0.05 eV wide. Within that stretch it comes nearest at 1.15 eV, where ε is −12 + 52i across c and 13 + 55i along c."]}, "run_times": {"this_property": ["r²SCAN single point with independent-particle optics (8 atoms, 256 k-points, 130 bands, k·p interpolation between the k-points): 82 s on 4 vCPUs (Intel Xeon)."]}}